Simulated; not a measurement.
{"formula": "Mg2Cu3Au4", "space_group": "C2/m", "property": "optical response and colour of a metal", "method": {"name": "r²SCAN", "program": "our DFT code", "known_error": "In our tests on 21 metals, its reflectance near 633 nm missed the measured one by 4 percentage points in the median, but by 19 to 28 in copper, TiN and AuAl₂, and in an earlier test by 38 in VN."}, "notes": ["The spectrum is that of independent particles, without local fields or spin–orbit coupling. The free electrons' damping isn't calculated, but taken as 0.1 eV. The transitions between bands are smeared by 0.1 eV, and their lifetimes, which would smooth peaks and dips, are left out.", "A reflectance is a flat surface's at normal incidence, and the colour is that of its mirror reflection in daylight. They and ε are means over polarisations. The film is free-standing and has that mean ε, and the sunlight is AM1.5G. The sphere is far smaller than the wavelength, and a value for a range is a mean over photon energy.", "r²SCAN puts the filled d bands of Cu and Au too high, so any transitions from them begin too low, in a true metal by some tenths of an eV.", "The lowest plasmon is taken as the first energy at which ε₁ rises through zero with an ε₂ under 2, or under 5 if that zero is sharp."], "structure": {"cell": {"a": 8.622, "b": 4.045, "c": 8.298, "beta": 107.05}, "sites": [["Mg", "4i", 0.3176, 0, 0.7702], ["Cu", "2a", 0, 0, 0], ["Cu", "4i", 0.3466, 0, 0.4497], ["Au", "4i", 0.0237, 0, 0.3384], ["Au", "4i", 0.3408, 0, 0.112]], "relaxed_in": "r²SCAN", "starting_structure": "a calculated one from the Alexandria database"}, "values": {"unscreened_plasma_energy_of_free_electrons_eV": 7.14, "least_unscreened_plasma_energy_over_polarisations_eV": 6.77, "polarisation_of_plasmon_and_onset": "in the direction in which the crystal conducts best", "lowest_plasmon_eV": null, "interband_onset_eV": null, "reflectance_percent": {"450 nm": 55, "550 nm": 67, "633 nm": 83, "650 nm": 85}, "permittivity_at_633_nm": {"ε1": -15, "ε2": 6.0}, "interband_ε2": {"0.5 eV": 74, "0.75 eV": 72, "1 eV": 41, "1.25 eV": 19, "1.5 eV": 10, "2 eV": 5.4, "3 eV": 8.4, "5 eV": 4.6}, "plasmonic_quality_−ε1/ε2_at_633_nm": 2.4, "colour_CIELAB": {"L*": 86, "a*": 7, "b*": 13, "C*": 15}, "sunlight_absorbed_by_an_opaque_piece_percent": 21, "daylight_through_a_10_nm_film_percent": 44, "width_of_hyperbolic_range_eV": 0.0, "absorption_of_a_small_sphere_in_water_um2_per_um3": {"400 to 700 nm": 25, "700 to 1350 nm": 1.5}, "mean_interband_ε2_from_800_to_2500_nm": 43}, "ground_state": {"method": "r²SCAN", "program": "our DFT code", "energy_above_hull_meV_per_atom": 39, "magnetic_order": "none"}, "repeats": [{"of": "a metal's optical spectrum", "report": ["Where the record gives no value, any figure that this repeat has for it isn't a value either.", "Optical spectrum by independent particles, in VASP with r²SCAN, on the structure that r²SCAN relaxed in our DFT code, without local fields or spin–orbit coupling. It takes from our DFT code what the highest bands add to ε₁. The free electrons' damping isn't calculated, but taken as 0.1 eV. VASP smears the transitions by 0.25 eV, against 0.1 in our DFT code, so more of the lowest ones' absorption can show at 0.5 eV.", "The free electrons' plasma energy is 7.20 eV (7.7 at 12° from a, 7.4 along b and 6.4 at 30° from c). The plasmon is given for light polarised in the direction in which the crystal conducts best. That polarisation's ε₁ first rises through zero at 8.45 eV, but with an ε₂ of 2.4 that is too damped to count as a plasmon. With such a loss a zero counts only if its width is under a fifth of its energy, and this one's width is 8.28 eV. That polarisation has no plasmon up to 22 eV.", "The transitions between bands give a mean ε₂ of 97 at 0.5 eV, 46 at 1 eV, 5.7 at 2 eV, 8.2 at 3 eV and 4.4 at 5 eV. Up to 8 eV, it has a peak of 9.2 at 2.7 eV. For light polarised in the direction in which the crystal conducts best, their ε₂ is already over 1 at 0.3 eV, the lowest energy that is looked at, so no onset is given.", "At 633 nm (1.96 eV) the mean ε is −16 + 6.4i, so that −ε₁/ε₂ is 2.5, and a flat surface reflects 84%, as a mean over polarisations. With the polarisation, the reflectance runs from 82 to 85%, a contrast of 2 points by the unrounded values.", "It reflects 58% at 450 nm, 69% at 550 nm and 85% at 650 nm. In daylight that is a lightness L* of 87, with a* = 7 (red is positive and green negative) and b* = 11 (yellow is positive and blue negative), for a chroma of 13.", "An opaque piece absorbs 20% of sunlight (AM1.5G), and a free film 10 nm thick, with its ε averaged over directions, would pass 42% of daylight.", "A sphere of it in water, far smaller than the wavelength, has a cross-section for absorption, in μm² for each μm³, of 23 from 400 to 700 nm and 1.5 from 700 to 1350 nm, as means over photon energy. It has no strong, clear peak between 0.5 and 5 eV, but rises to 101 by 5 eV. The sphere's plasmon needs ε₁ near −3.5 and a small ε₂.", "From 800 to 2500 nm the transitions between bands give a mean ε₂ of 45. Within that range their ε₂ is 97 at 0.5 eV, 69 at 0.75 eV, 46 at 1 eV, 21 at 1.25 eV and 11 at 1.5 eV.", "From 7.90 eV to 8 eV, the highest that is looked at, ε₁ is negative for one polarisation and positive for another. But to count as hyperbolic it has to be larger in size than ε₂ in both, and no such range is 0.05 eV wide. Within that stretch it comes nearest at 7.99 eV, where ε is −0.17 + 2.6i at 12° from a and 0.03 + 2.5i at 29° from c.", "These values are from the mean of the spectra on several k-meshes, whose plasma energies are 7.1, 7.2 and 7.3 eV."]}], "notes_on_the_results": {"notes": ["The free electrons' plasma energy is 7.14 eV (7.6 at 19° from a, 7.0 along b and 6.8 at 36° from c). The plasmon is given for light polarised in the direction in which the crystal conducts best. That polarisation's ε₁ first rises through zero at 8.05 eV, but with an ε₂ of 2.6 that is too damped to count as a plasmon. With such a loss a zero counts only if its width is under a fifth of its energy, and this one's width is more than that energy. That polarisation has no plasmon up to 22 eV.", "Up to 8 eV, the mean ε₂ of the transitions between bands has a local peak of 9.4 at 2.8 eV. For light polarised in the direction in which the crystal conducts best, the ε₂ of the transitions between bands is already over 1 at 0.3 eV, the lowest energy that is looked at, so no onset is given.", "The absorption of a small sphere of it in water has no strong, clear peak between 0.5 and 5 eV, but rises to 96 μm² per μm³ by 5 eV. The sphere's plasmon needs ε₁ near −3.5 and a small ε₂.", "From 7.78 eV to 8 eV, the highest that is looked at, ε₁ is negative for one polarisation and positive for another. But to count as hyperbolic it has to be larger in size than ε₂ in both, and no such range is 0.05 eV wide. Within that stretch it comes nearest at 7.96 eV, where ε is −0.06 + 2.6i at 26° from a and 0.06 + 2.5i at 43° from c."]}, "run_times": {"this_property": ["Our DFT code, r²SCAN single point with independent-particle optics (9 atoms, 480 k-points, 240-point k-mesh for the optics, 121 bands, k·p interpolation between the k-points): 2.1 min on 4 vCPUs (AMD EPYC)."]}}